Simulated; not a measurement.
{"material": "amorphous Sn₄₉Al₄₀In₁₁ oxide", "nominal_atomic_percent": {"Al": 14.57, "In": 4.01, "O": 63.57, "Sn": 17.85}, "how_its_cells_were_made": "The learned potential PET-MAD-S 1.6 cooled 6 melts of about 98 atoms (starting temperature 3300 to 3800 K) at 72 to 85 K/ps, with its pressure corrected to DFT's, to 45% of their starting temperature, and then to 300 K in a few ps. VASP, in r²SCAN+rVV10 without spin, then relaxed each glass's atoms and volume at 0 K. Springs kept the hot anions from pairing. So fast a quench leaves more disorder than a real glass has, and the composition may really crystallise or unmix.", "cells": 6, "density": {"method": "The volume that VASP's r²SCAN+rVV10 gave after the learned potential's quench.", "known_error": "It was 4% from the measured density (root mean square) in 45 oxide glasses and dense films.", "g_per_cm3": 5.59}, "thermal_conductivity": {"method": "Calculated by the harmonic theory of Allen and Feldman, in r²SCAN+rVV10 without spin, by our plane-wave PAW DFT code. That relaxed each cell's atoms again at its volume, to 0.003 eV/Å, and found its force constants by perturbation theory, at 500 eV and Γ. They were interpolated to 4×4×4 wavevectors, with the long-ranged forces of the Born charges. A mode's diffusivity sums its couplings to the others by the heat flux, and we gave that sum's delta function a Gaussian's standard deviation of 1.3 to 1.4 meV, which is four spacings of the lower half of the modes. The modes have Bose–Einstein statistics, and the structure is frozen at every temperature. Anharmonicity, the long free paths of sound waves, any electrons' heat and a film's interfaces are left out.", "known_error": "It usually reads low, and it failed its check on films. For about 55 bulk oxide glasses at room temperature, it gave a median 0.8 of the measured value, and 0.65 to 1.1 for eight in ten. About a quarter of those were measured as diffusivities, which we multiplied by our own heat capacities. For 19 oxide and nitride films the median was 0.8 too, but that range was 0.5 to 1.6, and it predicted the changes between one laboratory's films no better than assuming none. In–Zn and In–Ga–Zn oxides read 0.45 to 0.75, and no oxide of Hf or Zr could be checked. Other temperatures are nearly unchecked, and the cold values can be much lower still, as Si₃N₄'s was at 100 K.", "numerical_tests": "In tests on three to fourteen oxide cells each, other k-points, a higher cutoff or HSE06 moved the value at 300 K by under 2%. Twice the atoms moved Al₂O₃'s by 2%, and SiO₂'s by −1 ± 8%. VASP's force constants, with our own sum, agreed within 3% in two cells.", "at_300_k_w_per_m_k": 0.863, "its_standard_error_over_the_cells": 0.01, "by_cell_at_300_k_w_per_m_k": {"1": 0.828, "2": 0.895, "3": 0.881, "4": 0.838, "5": 0.879, "6": 0.86}, "thermal_diffusivity_at_300_k_mm2_per_s": 0.345, "by_temperature_w_per_m_k": {"100 K": 0.41, "150 K": 0.579, "200 K": 0.705, "250 K": 0.797, "300 K": 0.863, "400 K": 0.948, "500 K": 0.995, "600 K": 1.02}}, "minimum_thermal_conductivity": {"method": "Cahill and Pohl's formula, for comparison, with the speeds of sound from Voigt's averages of VASP's r²SCAN+rVV10 elastic constants. For those a learned potential proposed how the ions follow a strain.", "known_error": "For about 75 oxides and nitrides, the value at 300 K was a median 1.0 times the measured one, and 0.7 to 1.6 for eight in ten. Such cells' Young's moduli average about a fifth under the measured ones, so the speeds are probably a tenth low.", "longitudinal_and_transverse_speeds_km_per_s": [6.02, 3.15], "at_300_k_w_per_m_k": 1.1, "at_high_temperature_w_per_m_k": 1.3}, "thermodynamics": {"method": "Our harmonic sums over the same r²SCAN+rVV10 modes of our DFT code, at constant volume.", "known_error": "They weren't checked against measurements. They leave out anharmonicity, expansion, the glass transition and the configurational entropy.", "heat_capacity_j_per_g_k": {"100 K": 0.164, "150 K": 0.26, "200 K": 0.339, "250 K": 0.4, "300 K": 0.447, "400 K": 0.509, "500 K": 0.544, "600 K": 0.566}, "vibrational_entropy_at_300_k_j_per_k_and_mole_of_atoms": 17.3, "zero_point_energy_mev_per_atom": 76.2}, "vibrations": {"method": "Our sums over the same harmonic r²SCAN+rVV10 modes and Allen–Feldman diffusivities of our DFT code, with the cells pooled. A participation ratio is 1 where all atoms share a mode's energy equally.", "known_error": "They weren't checked against measurements. In four cells of various glasses, VASP's wavenumbers agreed within about 5 cm⁻¹ (root mean square). So small a cell describes the lowest band poorly, and overstates a localised mode's participation ratio.", "columns": ["per cent of the modes", "their mean diffusivity in mm²/s", "per cent of the conductivity at 300 K", "their mean participation ratio at Γ", "per cent of the infrared intensity at Γ, by the Born charges of every cell"], "by_wavenumber_per_cm": {"0 to 100": [6.2, 0.669, 16.6, 0.19, 0.9], "100 to 200": [16.0, 0.43, 26.7, 0.3, 4.5], "200 to 300": [15.9, 0.345, 19.7, 0.41, 11.8], "300 to 400": [13.7, 0.285, 12.6, 0.4, 12.9], "400 to 500": [12.6, 0.265, 9.3, 0.34, 15.3], "500 to 600": [12.1, 0.256, 7.3, 0.31, 21.1], "600 to 700": [10.2, 0.234, 4.6, 0.26, 17.8], "700 to 800": [8.1, 0.196, 2.4, 0.17, 9.5], "800 to 900": [4.5, 0.13, 0.7, 0.1, 5.2], "900 to 1000": [0.6, 0.03, 0.0, 0.03, 0.9], "1000 to 1100": [0.1, 0.012, 0.0, 0.02, 0.1]}}, "dielectric_response": {"method": "Perturbation theory in r²SCAN+rVV10 by our DFT code, on a shifted 2×2×2 mesh, with the ions' part from the harmonic modes at Γ. One soft mode can dominate that part in a cell, so these are medians over every cell.", "known_error": "These weren't themselves checked against measurements. In 356 oxide cells both constants were a median 2% above those of a method in VASP, whose static constant erred by about 25% against measured oxides. That one was 1.6 to 1.8 times too high for five of nine films with much La or Zr, and only 0.4 to 0.6 of the four highest measured constants, those of Nb₂O₅, SrTa₂O₆, LaLuO₃ and a bismuth borate.", "electronic_dielectric_constant": 3.79, "static_dielectric_constant": 13.0, "mean_born_charges_e": {"Al": 2.91, "In": 3.34, "O": -2.01, "Sn": 4.05}}, "run_times": ["r²SCAN+rVV10 relaxation, perturbation theory with a field and Allen–Feldman sums in our DFT code, 6 runs (96 to 99 atoms): 406 to 538 s each on 16 vCPUs (AMD EPYC)."]}